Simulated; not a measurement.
{"formula": "Zr2Zn2Ga", "space_group": "Cmmm", "property": "electric field gradients and quadrupole couplings", "method": {"name": "r²SCAN", "program": "dft", "known_error": "In our tests on 74 crystals, 83 quadrupole couplings of various elements lay typically 10% from the measured ones, and within 25% four times in five, though small ones can be far off."}, "notes": ["The gradients are for atoms at rest. Vzz is the tensor's principal value of largest size. A coupling is the size of eQVzz/h, for the isotope's tabulated quadrupole moment Q (Stone, IAEA, INDC(NDS)-0833, 2021)."], "caution": "Some of these results are doubtful; see the notes after them.", "structure": {"cell": {"a": 4.218, "b": 13.141, "c": 3.168}, "sites": [["Zr", "4i", 0, 0.1167, 0], ["Zn", "4j", 0, 0.2997, 0.5], ["Ga", "2c", 0.5, 0, 0.5]], "relaxed_in": "r²SCAN", "starting_structure": "a calculated one from the Alexandria database"}, "values": {"sites": {"Zr": {"Vzz_1e21_V_per_m2": -7.46, "asymmetry": 0.2, "isotope": "91Zr", "quadrupole_coupling_size_MHz": 31.7, "highest_NQR_line_MHz": 9.45}, "Zn": {"Vzz_1e21_V_per_m2": 3.58, "asymmetry": 0.83, "isotope": "67Zn", "quadrupole_coupling_size_MHz": 10.6, "highest_NQR_line_MHz": 2.87}, "Ga": {"Vzz_1e21_V_per_m2": 6.59, "asymmetry": 0.89, "Vzz_axis": "along c", "isotope": "69Ga", "quadrupole_coupling_size_MHz": 27.3, "highest_NQR_line_MHz": 15.3}}}, "ground_state": {"method": "r²SCAN", "program": "dft", "energy_above_hull_meV_per_atom": 67, "magnetic_order": "none"}, "notes_on_the_results": {"notes": ["By Löwdin's projections, Ga's p orbital along the axis of Vzz holds 0.77 electrons, and the two across it 1.00 each on average. These counts move charge from anions to cations, so they compare only between sites with like neighbours, and to about 0.03 electron. In our tests such counts followed large changes of a gradient, but not always those of about 10%.", "At Zr and Zn, a coarser mesh of k-points may change the gradient by up to a quarter, or by 0.04 × 10²¹ V/m² where it is small.", "Where the asymmetry is near 1, Vzz's sign and axis say little."]}, "run_times": {"this_property": ["r²SCAN single point with electric field gradients (5 atoms, 4,480 k-points): 16 s on 16 vCPUs (AMD EPYC).", "r²SCAN single point with electric field gradients (5 atoms, 2,100 k-points): 26 s on 4 vCPUs (AMD EPYC).", "r²SCAN single point (5 atoms, 960 k-points): 19 s on 4 vCPUs (AMD EPYC).", "Together these used 7.3 vCPU-minutes."]}}